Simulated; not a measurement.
{"formula": "CaLa5Zn6", "space_group": "Cmmm", "property": "Bader charges", "method": {"name": "r²SCAN, with Bader's analysis of the density", "program": "our DFT code", "known_error": "In our tests on over 100 crystals, our DFT code's and VASP's mean charges of an element differed by 0.01 e in the median, and by about 0.3 e at most, in perchlorates, where our DFT code's match a calculation with all the electrons."}, "notes": ["Sites are numbered by element in the order of the structure's list, and are given only where an element's atoms differ by 0.05 e or more.", "A Bader charge is not an oxidation state: in a salt it's usually smaller, and in an alloy it also counts how the atoms share the space.", "Our own script averages the atoms' charges, and gives any maximum of the density on a bond between two like atoms of a non-metal or metalloid to those atoms.", "Electrons between the atoms, as in an electride, count as an atom's unless the density has a maximum there."], "caution": "The crystal's structure or ground state is in some doubt; see the notes after the results.", "values": {"mean_charges_e": {"Ca": 1.29, "La": 1.13, "Zn": -1.15}, "charges_of_unlike_sites_e": {"La1": 1.16, "La2": 1.13, "La3": 1.1}, "mean_basin_volumes_Å3": {"Ca": 15.4, "La": 25.9, "Zn": 28.2}}, "structure": {"cell": {"a": 5.299, "b": 15.862, "c": 7.473}, "sites": [["Ca", "2a", 0, 0, 0], ["La", "2d", 0, 0, 0.5], ["La", "4i", 0, 0.3368, 0], ["La", "4j", 0, 0.3284, 0.5], ["Zn", "4l", 0, 0.5, 0.2516], ["Zn", "8n", 0, 0.1649, 0.2443]], "relaxed_in": "r²SCAN", "starting_structure": "a calculated one from the Alexandria database"}, "ground_state": {"method": "r²SCAN", "program": "our DFT code", "energy_above_hull_meV_per_atom": 10, "magnetic_order": "ferromagnetic", "kind_of_order_is_decided_in_this_method": false}, "notes_on_the_results": {"notes": ["The remaining notes are on the crystal's structure and ground state.", "The magnetic order is undecided, since the lowest states are too close to rank with confidence. DFT often gives a metal weak moments that the real one lacks, so this one's may not be real."]}, "run_times": {"this_property": ["Our DFT code, r²SCAN single point with Bader charges (12 atoms, 320 k-points, spin-polarised): 63 s on 16 vCPUs (AMD EPYC)."]}}